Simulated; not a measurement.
{"formula": "Na2Te", "space_group": "Fm-3m", "property": "relaxed structure and ground state", "method": {"name": "vdW-DF3-opt2", "program": "VASP 6.6.1", "in_general": "The crystal is relaxed with density functional theory in VASP, a plane-wave PAW code, using vdW-DF3-opt2, a nonlocal van der Waals functional, with spin. DFT starts from a learned potential's guess (PET-MAD or PET-OMat) where that lies near the starting structure, and from the starting structure too where the guess goes far. A few collinear magnetic orders are tried wherever a moment survives, and the relaxation keeps the starting symmetry unless such an order lowers it. All this is at 0 K, for perfectly ordered crystals, without zero-point energy, spin–orbit coupling or a Hubbard U. VASP gives the energies, forces and stresses, and our own optimiser moves the atoms and the cell, with the stress corrected for the finite cutoff.", "caveats": ["Spin–orbit coupling, which is left out, may narrow this gap. In our tests on 257 tellurides, pooled over methods from PBE and r²SCAN to hybrids and G₀W₀, it took 0.2 eV off the gap in the median, and up to 0.6."]}, "structure": {"cell": {"a": 7.253}, "sites": [["Na", "8c", 0.25, 0.25, 0.25], ["Te", "4a", 0, 0, 0]], "relaxed_in": "vdW-DF3-opt2", "starting_structure": "a measured one from the Crystallography Open Database", "before_relaxation": {"space_group": "Fm-3m", "cell": {"a": 7.331}, "sites": [["Na", "8c", 0.25, 0.25, 0.25], ["Te", "4a", 0, 0, 0]]}}, "values": {"volume_Å3_per_atom": 31.79, "density_g_per_cm3": 3.02, "formation_energy_eV_per_atom": -0.932, "band_gap_eV": 2.0, "least_direct_gap_eV": 2.0, "magnetic_order": "none"}, "measured": ["Measured at an unlisted temperature: a = 7.331 Å (Klemm et al., Zeitschrift für anorganische und allgemeine Chemie 241, 281, 1939; COD 1538741). Cells that old were often given in kX units, and so may be 0.2% too short. The relaxed volume is 3.2% smaller."], "notes_on_the_results": {"notes": ["Relaxed Na₂Te: space group Fm-3m, 3 atoms in the primitive cell, 31.79 Å³ per atom, 3.02 g/cm³", "Neighbours: Na has 4 Te at 3.14 Å [NaTe₄ tetrahedron]. Te has 8 Na at 3.14 Å [TeNa₈ cube]. The shortest Na–Na distance is 3.63 Å.", "Formation energy: −0.932 eV per atom, from bcc Na (space group Im-3m) and trigonal Te (space group P3_121).", "Magnetism: no moments survive from a start with parallel spins.", "Band gap (vdW-DF3-opt2): 2.00 eV, direct, at Γ. Spin–orbit coupling, which is left out, may narrow this gap. In our tests on 257 tellurides, pooled over methods from PBE and r²SCAN to hybrids and G₀W₀, it took 0.2 eV off the gap in the median, and up to 0.6."]}, "run_times": {"this_calculation": ["The learned potential PET-MAD, first guess at the structure, which DFT may not use (3 atoms): 10 s on 4 vCPUs (AMD EPYC).", "VASP, vdW-DF3-opt2 single point, 2 runs (3 atoms): 13 s (6×6×6 k-mesh) and 14 s (4×4×4 k-mesh, spin-polarised, light settings) on 16 vCPUs (Intel Xeon).", "The learned potential PET-OMat, finite-difference Hessian to precondition DFT's relaxation (3 atoms): 11 s on 4 vCPUs (AMD EPYC).", "VASP, vdW-DF3-opt2 relaxation (3 atoms, 4×4×4 k-mesh, 2 steps): 18 s on 16 vCPUs (AMD EPYC).", "VASP, vdW-DF3-opt2 single point with band energies (3 atoms, 5×5×5 k-mesh, bands at 31 k-points): 14 s on 16 vCPUs (AMD EPYC).", "Together these used 17 vCPU-minutes."]}}